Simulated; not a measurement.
{"formula": "PuZrAs2", "space_group": "R-3m", "property": "plasma frequency and Fermi velocity", "method": {"name": "r²SCAN", "program": "The DFT code and BoltzTraP2 26.3.1", "known_error": "In our tests on 28 metals, its plasma frequencies missed the measured ones by 13% in the median and were mostly too high, most of all in the magnets Fe and FeSn, at 1.7 and 2.6 times the measured."}, "notes": ["BoltzTraP2 interpolated the bands from 981 irreducible k-points. The sums over the Fermi surface are at 300 K, without spin–orbit coupling. The plasma frequency is Drude's, unscreened. All electrons are taken to have one mean free path λ, which isn't calculated. Correlations that make electrons heavier are left out.", "In reality an actinide's 5f bands are much changed by spin–orbit coupling and by correlation, which are left out, so these figures are only a rough guide wherever those bands reach the Fermi level.", "These are the figures of the magnetic order that is given, and can change much with that order.", "The remaining notes are on the crystal's structure and ground state.", "A partly filled 5f shell has several states in r²SCAN, and a calculation can end in one that is up to 0.1 eV per atom above the lowest, with another gap and another ranking of the magnetic orders. In our tests, r²SCAN's volumes for metals with moments on plutonium ran from 6% too small to 10% too large.", "The ground state's moments on plutonium are the spins alone, without the orbital moments that spin–orbit coupling brings. The real moments on plutonium, and their order, may be quite different, and in many such metals they vanish.", "DFT can miss strong correlation in the 5f bands of plutonium, so the real states at the Fermi level may be quite different.", "r²SCAN can give a metal moments that are too large, or that the real one lacks, and can choose the wrong order."], "caution": "Some of these results are doubtful; see the notes after them.", "structure": {"cell": {"a": 3.965, "c": 19.941}, "sites": [["Pu", "3a", 0, 0, 0], ["Zr", "3b", 0, 0, 0.5], ["As", "6c", 0, 0, 0.244]], "relaxed_in": "r²SCAN", "starting_structure": "a calculated one from the Alexandria database"}, "values": {"plasma_frequency_eV": 0.6, "rms_fermi_velocity_1e5_m_per_s": 1.44, "resistivity_times_mean_free_path_1e-16_ohm_m2": 261, "lowest_plasma_frequency_eV": 0.25, "highest_plasma_frequency_eV": 0.72, "resistivity_times_mean_free_path_along_best_axis_1e-16_ohm_m2": 191, "resistivity_times_mean_free_path_along_worst_axis_1e-16_ohm_m2": 974}, "ground_state": {"method": "r²SCAN", "program": "dft", "energy_above_hull_meV_per_atom": 0, "magnetic_order": "antiferromagnetic"}, "notes_on_the_results": {"notes": ["The plasma frequency is 0.72 eV in the ab plane and 0.25 along c, with a root mean square of 0.60. On their own k-mesh, these sums have 0.15 states per eV and atom at the Fermi level.", "The resistivity times λ is 191 × 10⁻¹⁶ Ω m² in the ab plane and 974 along c, with a harmonic mean of 261.", "In this method it has few carriers, whose number rests on a slight overlap of the bands, so these figures are only rough.", "The remaining notes are on the crystal's structure and ground state.", "The ground state's bands, in r²SCAN, touch or overlap only slightly, and that functional can close a real gap."]}, "run_times": {"this_property": ["r²SCAN single point with band energies, 8 runs (8 atoms, 675 k-points, spin-polarised): from 24 s (bands at 49 k-points) to 3.4 min (bands at 320 k-points) on 16 vCPUs (Intel Xeon), summing to 12 min.", "BoltzTraP2, band interpolation and Boltzmann transport, 4 runs (8 atoms, 14 bands): from 4 s (338 irreducible k-points) to 10 s (981 irreducible k-points) on 4 vCPUs (AMD EPYC), summing to 26 s.", "Together these used 3.1 vCPU-hours."]}}